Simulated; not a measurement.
{"formula": "Cu2InGaO4", "space_group": "P-3m1", "property": "point defect", "of": {"defect": "Si on Ga's site"}, "method": {"name": "HSE06 supercell at one k-point, with the atoms held where r²SCAN left them after a search in PBEsol, and corrected for its size", "program": "VASP 6.6.1, with our DFT code for the band gap and the permittivities, and pydefect 0.10.1 for the correction"}, "notes": ["Charges from +1 to −1 were calculated, in a supercell of 96 atoms whose images lie 10.9 Å apart. There, at one mean-value k-point, away from Γ, VASP relaxed nine defect structures with PBEsol, and then, with r²SCAN, the best at each charge that the defect held. A relaxation stops, often at its first step in the second functional, once it is predicted to gain under 4 meV more in the first or 8 meV in the second, and that gain is counted. One that runs out of steps may have up to 50 meV left. The size correction (after Kumagai and Oba) uses a static permittivity of 6.7 to 11.0 by axis.", "Only the nearest neighbours are listed, so longer bonds may be left out.", "A shallow level's depth isn't the hybrid's own, since the model takes its mass and permittivity from the study in r²SCAN.", "The remaining notes are on the crystal's structure and ground state.", "r²SCAN binds monovalent Cu in oxides too weakly against divalent Cu and the metal, by about 0.1 eV for each Cu atom in our test against measurement. So it makes Cu₂O unstable against CuO and Cu, though the real one is stable.", "r²SCAN puts Cu's and Ag's filled d levels too high, so such a compound's gap is typically 0.8 to 1.5 eV too narrow, and can close."], "caution": "Some of these results are doubtful; see the notes after them.", "structure": {"cell": {"a": 3.132, "c": 11.548}, "sites": [["Cu", "2d", "1/3", "2/3", 0.2584], ["In", "1a", 0, 0, 0], ["Ga", "1b", 0, 0, 0.5], ["O", "2d", "1/3", "2/3", 0.0992], ["O", "2d", "1/3", "2/3", 0.4177]], "relaxed_in": "r²SCAN", "starting_structure": "a calculated one from the Open Quantum Materials Database"}, "values": {"host_band_gap_eV": 1.86, "stable_charges": [1, 0], "transition_levels": [{"charges": "+1/0", "above_valence_band_eV": 1.79, "below_conduction_band_eV": 0.07, "kind": "shallow donor"}]}, "ground_state": {"method": "r²SCAN", "program": "our DFT code", "energy_above_hull_meV_per_atom": 66, "magnetic_order": "none"}, "notes_on_the_results": {"notes": ["VASP then ran HSE06 on two of the defect's structures and on the perfect cell, with the atoms held. Those are the states that were stable in r²SCAN or might become so, and the hybrid hasn't tested any other charge. The valence-band top is the perfect cell's highest level, moved by r²SCAN's step from its k-point to the true top, and the gap of 1.9 eV is HSE06's by our DFT code.", "As the Fermi level rises through the gap, the defect's charge goes from +1 to 0. (+1/0) is shallow: no deeper state of its electron was found, and a hydrogen-like model with a calculated band mass of 0.48 free-electron masses binds it by roughly 0.075 eV. No negative state was found to be stable in the gap.", "Counting from the valence-band top, the study from r²SCAN's energies, in the same gap, has (+1/0) shallow, about 0.075 eV from the conduction-band bottom by a hydrogen-like model.", "At a charge of +1, it has 6 O at 1.85 Å, where Ga had 6 O at 2.04 Å.", "In HSE06 some of the charge is in a band at a charge of 0, so that state is left out.", "At a charge of −1 the extra electrons spread widely from each of the search's usual starting structures that settled in PBEsol, whose conduction band lies too low. So three distorted starting structures were relaxed again at a k-point where that band lies 0.85 eV higher. None gave a settled structure with those electrons localised in the gap. A DX centre isn't ruled out.", "These further numbers aren't settled. A state at a charge of 0 isn't counted, since some of the charge is in a band. If it is counted, then by HSE06's own states, at +1 and 0, (+1/0) lies 0.15 eV inside the conduction band. The energy of so spread an electron depends on the cell. At its one k-point, the perfect crystal's lowest empty level lies 0.48 eV above the conduction-band bottom, and the electron gains up to 0.11 eV by exchange with itself."], "on_the_method": {"known_error": "Twenty donors' levels were 0.13 eV from measured ones on average, but the eight deeper than 0.1 eV were 0.3 off and the worst 1.2."}}, "run_times": {"this_property": ["Our DFT code, r²SCAN single point (8 atoms, 144 k-points): 7 s on 4 vCPUs (Intel Xeon Platinum 8488C).", "Our DFT code, HSE06 single point with band energies (8 atoms, 225 k-points, bands at 3 k-points): 48 s on 16 vCPUs (AMD EPYC).", "Our DFT code, r²SCAN single point with band energies (8 atoms, 225 k-points, bands at 4 k-points): 7 s on 4 vCPUs (AMD EPYC).", "Our DFT code, r²SCAN DFPT Γ-point phonons, permittivity and Born charges with their ground state (8 atoms, 225 k-points, further k-points of its own for the field's response): 33 s on 16 vCPUs (AMD EPYC).", "pydefect, finite-size charge corrections, 9 runs: 2 to 3 s each on 4 vCPUs, summing to 23 s.", "Its runs, timed or not, include those on the perfect crystal, and the semilocal search for the defect's structures."]}}